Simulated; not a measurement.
{"material": "amorphous SiO₂/largely crystalline HfO₂ with an oxide layer of 75% Rb and 25% Ga", "family": "dipole layers between amorphous silica and largely crystalline hafnia", "design": {"dopant": "Ga", "codopant": "Rb", "share": 75}, "added_cations_1e14_per_cm2": {"Ga": 1.81, "Rb": 5.44}, "method": "Learned potentials made this structure. NEP89 quenched the two films, and PET-MAD relaxed them, and then, with every mass set to 25 u, melted the middle of the stack at 5000 K, held it at 3200 K for 4.5 ps, cooled it to 1400 K in 9 ps and then to 100 K, and relaxed it. r²SCAN at 500 eV (PAW, Γ point, dipole correction) then relaxed it for up to 12 steps, towards 0.12 eV/Å. Atoms tagged 0 stayed where the potentials put them, and those tagged 2 moved as one body. The undoped stacks' and crystalline oxides' values were calculated beforehand in the DFT code, with the same PAW files. A threshold shift is the vacuum step of a blank, which is the same stack with a layer of HfO₂, less this stack's.", "check_against_measurements": "This method missed its check: for six elements, differences between mean shifts were 0.32 V off, where 0.25 was allowed and predicting no change gives 0.44. That supports a large change's direction, and not its size. The other quantities are unchecked. No measured shift was compared for Ga. No measured shift was compared for Rb.", "limits": "There is no silicon channel, gate metal or fixed charge, and the layer was put at the interface by hand. The potentials have no explicit long-range electrostatics. PET-MAD's energies favour large dipoles more than r²SCAN's do, so it probably exaggerates differences between layers. The slab's free faces can set its gap. The melt's height is fixed by an assumed volume for each oxide, which the added thickness mostly repeats.", "note": "This is one small glass. Its step scatters from glass to glass by 0.6 to 1.2 V, depending on the layer, so only the mean of many is a prediction. A state's shares are as the DFT code divides it among the atoms, and another division would give other shares.", "zero_of_the_shifts": "The blank only adds HfO₂ to HfO₂, which should shift nothing, yet its vacuum step lies 0.26 ± 0.05 V from that of the stack with no layer, for an unknown cause. So the zero of these shifts is unsure by about that much, and those from the blank were mostly more negative than the measured ones.", "threshold_shift_of_all_cells_V": {"mean": -1.394, "standard_error": 0.114, "cells": 125, "mean_from_the_stack_with_no_layer": -1.127}, "r2SCAN": {"vacuum_step_hafnia_less_silica_eV": -1.052, "slab_gap_eV": 3.485, "highest_filled_state_shares": {"O": 0.93, "Si": 0.06, "Hf": 0.0, "Ga": 0.0, "Rb": 0.01}, "lowest_empty_state_shares": {"O": 0.52, "Si": 0.01, "Hf": 0.31, "Ga": 0.04, "Rb": 0.12}, "threshold_shift_V": -0.441, "largest_force_left_eV_per_angstrom": 0.084, "dopants": {"Ga": {"effective_coordination_number": 3.93, "oxygen_bond_angstrom": 1.847, "share_of_its_oxygens_on_Si": 0.12, "share_of_its_oxygens_on_Hf": 0.88}, "Rb": {"effective_coordination_number": 5.75, "oxygen_bond_angstrom": 2.925, "share_of_its_oxygens_on_Si": 0.62, "share_of_its_oxygens_on_Hf": 0.45}}, "Si_O_Si_bridges": 45, "oxygens_on_one_Si": 6, "O_O_bonds": 0}, "HSE06_on_that_structure": {"vacuum_step_hafnia_less_silica_eV": -1.111, "slab_gap_eV": 4.539}, "structure_from_the_learned_potentials": {"cell_angstrom": [10.5, 10.5, 29.0], "elements": "O Si Si O O Si Si O O Si O O Si O O O O O Si O O O O O O O O O Si O O Si O O O Si Si O O O Si O O O Si O O Si O O Si Si Si O Si O O O O Si O O Si Si Si O Si Si O O O O Hf Hf O Hf Hf O O O Hf Hf O O O O O O O O O O Hf O O O Hf Hf Hf O O O O O O Hf O Hf O O O O O O O O O Hf Hf Hf O O O Hf O O O Hf O O Hf Hf Hf O O Hf O O Hf O O Hf O Hf Ga Rb Rb O Rb O Rb Rb Ga Rb O O O O", "tags": "10001011111010010011000010101010111011110000100001011100011010100010011012111211221212221212222112122111222112121122222121111112121121222211112211111111111111", "positions_angstrom": [[0.101, 0.17, 9.906], [2.773, 7.508, 6.039], [5.548, 6.995, 6.843], [3.584, 1.217, 7.784], [2.093, 1.891, 9.944], [3.217, 6.475, 8.549], [10.212, 5.094, 10.61], [0.14, 1.814, 11.92], [3.767, 10.341, 9.806], [3.795, 10.108, 11.396], [8.295, 2.464, 9.208], [2.497, 7.604, 7.638], [1.107, 1.001, 10.902], [8.548, 8.969, 5.881], [0.393, 4.509, 6.617], [9.892, 8.855, 12.371], [6.854, 7.806, 7.355], [10.115, 5.268, 8.98], [3.536, 1.386, 9.339], [2.293, 0.224, 11.855], [9.142, 8.653, 8.451], [6.147, 5.694, 6.081], [2.276, 0.732, 5.651], [8.913, 0.657, 7.418], [1.063, 4.766, 11.292], [10.33, 0.14, 5.274], [9.698, 0.435, 13.871], [8.212, 4.478, 7.325], [8.855, 9.647, 13.346], [4.796, 1.503, 5.501], [9.016, 4.087, 11.146], [2.027, 4.667, 6.571], [2.997, 7.119, 10.049], [7.574, 10.017, 12.396], [4.719, 2.354, 9.851], [0.05, 9.358, 8.871], [5.168, 3.914, 9.501], [5.22, 0.344, 11.817], [3.891, 8.617, 11.946], [1.529, 7.501, 12.233], [6.69, 4.342, 6.782], [7.545, 0.778, 5.157], [4.416, 7.71, 5.886], [2.776, 3.269, 6.161], [6.803, 0.517, 11.358], [5.593, 3.934, 7.924], [2.401, 5.958, 5.603], [9.656, 5.201, 7.433], [9.346, 6.672, 6.822], [7.332, 2.026, 11.639], [8.824, 0.057, 5.886], [10.162, 1.967, 13.506], [0.168, 7.806, 11.403], [0.624, 8.283, 9.929], [1.202, 10.078, 5.979], [2.55, 5.073, 8.059], [4.798, 6.534, 8.203], [9.645, 6.559, 11.236], [2.388, 1.203, 16.292], [6.364, 1.635, 5.914], [6.585, 4.157, 10.32], [6.475, 1.238, 7.497], [7.832, 3.182, 10.599], [3.366, 1.736, 6.268], [7.773, 1.135, 8.48], [0.888, 9.844, 7.569], [3.06, 7.156, 11.67], [8.456, 7.984, 7.147], [6.737, 3.186, 5.669], [4.138, 4.939, 10.012], [7.216, 0.2, 9.777], [1.851, 8.677, 5.385], [4.741, 3.008, 19.728], [4.659, 2.117, 23.417], [9.607, 9.682, 20.054], [1.048, 2.642, 19.834], [3.118, 5.857, 18.739], [2.908, 0.969, 23.841], [3.097, 1.8, 20.002], [6.427, 3.417, 15.77], [2.906, 10.035, 22.313], [6.411, 10.033, 22.312], [1.72, 3.234, 18.101], [4.659, 3.37, 21.835], [9.637, 1.852, 19.639], [6.411, 8.66, 23.782], [9.909, 8.659, 23.793], [8.17, 8.622, 21.83], [4.951, 6.971, 18.042], [2.907, 6.221, 23.842], [10.052, 4.375, 19.912], [4.659, 0.646, 22.026], [9.906, 4.779, 22.318], [8.158, 5.898, 22.022], [6.41, 0.968, 23.84], [4.854, 4.511, 18.192], [8.014, 8.484, 19.754], [4.658, 7.368, 23.414], [1.676, 3.025, 16.097], [1.151, 8.622, 21.83], [8.161, 3.372, 21.833], [3.129, 7.329, 19.962], [6.402, 9.682, 20.153], [8.498, 6.642, 18.894], [1.158, 0.649, 22.024], [2.905, 4.781, 22.32], [4.657, 5.895, 22.027], [2.98, 0.802, 18.154], [4.572, 2.022, 17.794], [6.41, 3.41, 23.788], [6.488, 2.04, 19.7], [8.161, 0.649, 22.022], [0.057, 9.549, 16.78], [7.994, 4.237, 17.96], [1.158, 3.37, 21.838], [2.904, 8.661, 23.782], [6.408, 6.22, 23.84], [8.161, 2.116, 23.415], [6.408, 4.782, 22.317], [8.122, 3.108, 19.745], [4.66, 8.62, 21.83], [8.967, 2.889, 14.116], [3.356, 4.004, 15.724], [9.77, 0.152, 18.26], [10.24, 4.004, 16.441], [8.17, 9.179, 17.817], [9.381, 6.642, 16.373], [8.16, 7.368, 23.413], [1.352, 6.076, 17.93], [9.904, 3.408, 23.791], [9.972, 5.492, 17.935], [4.782, 8.374, 19.658], [1.155, 7.369, 23.414], [6.443, 4.532, 20.215], [9.905, 6.216, 23.842], [9.909, 10.03, 22.315], [9.908, 0.965, 23.843], [1.156, 5.896, 22.026], [6.569, 5.805, 18.699], [6.387, 7.161, 20.118], [8.671, 1.48, 17.052], [8.396, 3.113, 16.084], [2.908, 3.41, 23.793], [1.158, 2.115, 23.42], [9.174, 8.436, 16.335], [1.729, 9.686, 14.555], [3.187, 3.581, 12.253], [3.028, 4.488, 20.179], [0.023, 5.547, 13.91], [0.994, 2.474, 14.265], [6.27, 6.984, 10.65], [6.216, 0.077, 16.612], [4.843, 3.416, 16.627], [5.138, 6.232, 14.82], [1.122, 0.703, 18.863], [8.392, 8.817, 14.65], [3.81, 6.164, 12.623], [4.006, 9.676, 18.358]]}, "structure_after_r2SCAN": {"cell_angstrom": [10.5, 10.5, 29.0], "elements": "O Si Si O O Si Si O O Si O O Si O O O O O Si O O O O O O O O O Si O O Si O O O Si Si O O O Si O O O Si O O Si O O Si Si Si O Si O O O O Si O O Si Si Si O Si Si O O O O Hf Hf O Hf Hf O O O Hf Hf O O O O O O O O O O Hf O O O Hf Hf Hf O O O O O O Hf O Hf O O O O O O O O O Hf Hf Hf O O O Hf O O O Hf O O Hf Hf Hf O O Hf O O Hf O O Hf O Hf Ga Rb Rb O Rb O Rb Rb Ga Rb O O O O", "tags": "10001011111010010011000010101010111011110000100001011100011010100010011012111211221212221212222112122111222112121122222121111112121121222211112211111111111111", "positions_angstrom": [[0.145, 0.152, 9.883], [2.773, 7.508, 6.039], [5.548, 6.995, 6.843], [3.584, 1.217, 7.784], [2.203, 1.839, 9.922], [3.217, 6.475, 8.549], [10.28, 5.054, 10.595], [0.258, 1.778, 11.822], [3.924, 10.308, 9.769], [3.9, 10.05, 11.355], [8.314, 2.458, 9.196], [2.497, 7.604, 7.638], [1.212, 0.937, 10.84], [8.548, 8.969, 5.881], [0.393, 4.509, 6.617], [9.972, 8.895, 12.18], [6.854, 7.806, 7.355], [10.115, 5.268, 8.98], [3.648, 1.354, 9.332], [2.377, 0.124, 11.771], [9.142, 8.653, 8.451], [6.147, 5.694, 6.081], [2.276, 0.732, 5.651], [8.913, 0.657, 7.418], [1.168, 4.722, 11.195], [10.33, 0.14, 5.274], [9.855, 0.363, 13.814], [8.212, 4.478, 7.325], [9.002, 9.596, 13.265], [4.796, 1.503, 5.501], [9.097, 4.047, 11.137], [2.027, 4.667, 6.571], [3.034, 7.086, 10.05], [7.664, 10.021, 12.412], [4.825, 2.325, 9.847], [0.05, 9.358, 8.871], [5.232, 3.901, 9.514], [5.298, 0.304, 11.832], [4.007, 8.556, 11.895], [1.601, 7.502, 12.191], [6.69, 4.342, 6.782], [7.545, 0.778, 5.157], [4.416, 7.71, 5.886], [2.776, 3.269, 6.161], [6.879, 0.506, 11.372], [5.593, 3.934, 7.924], [2.401, 5.958, 5.603], [9.656, 5.201, 7.433], [9.346, 6.672, 6.822], [7.383, 2.023, 11.641], [8.824, 0.057, 5.886], [10.406, 1.857, 13.415], [0.252, 7.769, 11.332], [0.674, 8.233, 9.847], [1.202, 10.078, 5.979], [2.55, 5.073, 8.059], [4.798, 6.534, 8.203], [9.743, 6.509, 11.248], [2.865, 0.964, 16.032], [6.364, 1.635, 5.914], [6.654, 4.163, 10.313], [6.475, 1.238, 7.497], [7.892, 3.173, 10.599], [3.366, 1.736, 6.268], [7.773, 1.135, 8.48], [0.888, 9.844, 7.569], [3.13, 7.114, 11.666], [8.456, 7.984, 7.147], [6.737, 3.186, 5.669], [4.195, 4.907, 10.042], [7.256, 0.191, 9.782], [1.851, 8.677, 5.385], [5.218, 2.718, 19.48], [5.147, 1.808, 23.162], [10.095, 9.39, 19.804], [1.541, 2.361, 19.588], [3.585, 5.573, 18.493], [3.396, 0.66, 23.586], [3.579, 1.493, 19.743], [6.845, 3.268, 15.564], [3.394, 9.726, 22.059], [6.899, 9.724, 22.057], [2.244, 2.981, 17.872], [5.147, 3.061, 21.58], [10.126, 1.571, 19.466], [6.899, 8.352, 23.527], [10.397, 8.351, 23.538], [8.658, 8.313, 21.575], [5.434, 6.704, 17.768], [3.395, 5.913, 23.587], [10.536, 4.103, 19.648], [5.147, 0.337, 21.771], [10.394, 4.471, 22.063], [8.646, 5.589, 21.767], [6.898, 0.66, 23.585], [5.304, 4.244, 17.963], [8.487, 8.202, 19.521], [5.146, 7.059, 23.159], [2.122, 2.774, 15.894], [1.639, 8.313, 21.575], [8.649, 3.063, 21.578], [3.617, 7.044, 19.704], [6.87, 9.392, 19.913], [8.977, 6.381, 18.688], [1.646, 0.34, 21.77], [3.393, 4.472, 22.065], [5.145, 5.586, 21.772], [3.457, 0.527, 17.89], [5.048, 1.754, 17.534], [6.898, 3.101, 23.533], [6.966, 1.757, 19.453], [8.649, 0.34, 21.767], [0.431, 9.327, 16.518], [8.45, 4.019, 17.75], [1.646, 3.062, 21.583], [3.392, 8.352, 23.527], [6.896, 5.911, 23.586], [8.649, 1.807, 23.161], [6.896, 4.473, 22.062], [8.598, 2.814, 19.497], [5.148, 8.312, 21.575], [9.291, 2.872, 13.974], [3.782, 3.76, 15.463], [10.204, -0.092, 18.047], [10.687, 3.745, 16.294], [8.572, 8.943, 17.609], [9.796, 6.418, 16.165], [8.648, 7.059, 23.158], [1.83, 5.823, 17.667], [10.392, 3.099, 23.537], [10.446, 5.255, 17.722], [5.263, 8.092, 19.384], [1.643, 7.06, 23.16], [6.919, 4.242, 19.963], [10.393, 5.907, 23.588], [10.397, 9.721, 22.061], [10.396, 0.656, 23.588], [1.644, 5.588, 21.772], [7.041, 5.537, 18.461], [6.847, 6.875, 19.873], [9.055, 1.287, 16.921], [8.79, 2.927, 15.953], [3.396, 3.102, 23.538], [1.646, 1.806, 23.165], [9.536, 8.205, 16.131], [2.042, 9.464, 14.391], [3.294, 3.511, 12.216], [3.498, 4.198, 19.934], [0.509, 5.386, 13.84], [1.302, 2.228, 14.123], [6.391, 7.018, 10.538], [6.647, -0.197, 16.297], [5.254, 3.177, 16.389], [5.589, 5.981, 14.58], [1.576, 0.461, 18.552], [8.62, 8.667, 14.526], [3.82, 6.126, 12.666], [4.471, 9.397, 18.086]]}, "run_times": ["melt and quench of 2 cells with the learned potential PET-MAD, 64 runs (158 atoms): 2,617 to 5,335 s each on 4 vCPUs (AMD EPYC, Intel Xeon).", "r²SCAN relaxation, 125 runs (158 atoms): 124 to 1,173 s each on 16 vCPUs (AMD EPYC, Intel Xeon).", "HSE06 single point, 4 runs (158 atoms): 615 to 832 s each on 16 vCPUs (Intel Xeon)."]}